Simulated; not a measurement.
{"formula": "C9H17NO3", "space_group": "P2_1", "property": "orbital make-up of the electronic states", "method": {"name": "r²SCAN+rVV10, with Löwdin's projections of the states", "program": "our DFT code", "known_error": "In our tests on 61 crystals, our DFT code and VASP agreed within 0.05 eV on a centre and 1 point on a share nine times in ten, but another choice of orbitals often changes a share by 10 to 60% of itself, and typically moves a centre by 0.1 eV, or by 0.3 for an early metal's d and 0.7 for a metal's p."}, "notes": ["Our DFT code projects the states on free atoms' orbitals, made orthogonal by Löwdin's method, and our own script averages over energy, so counts and shares are approximate.", "A shell's centre is the mean energy of the middle 80% of its filled states, over all its element's atoms, and its marks are the means around their 10% and 90% points. Its count includes its share of the bonds, so a formally empty shell has one too.", "Energies are from the valence-band top, and states are counted down to −12 eV. A shell may have gaps between its marks, so its centre is a mean and needn't be a level. Weight in a distant band can pull a mark far out, and the centre too.", "The shares of the highest filled and the lowest empty state are means over any states that are degenerate with them. Those within 0.3 eV can differ, since a flatter band nearby can outweigh that state.", "The rest of the states lies in shells that aren't named, such as most elements' outer s, or in no orbital, as between the atoms.", "The remaining notes are on the crystal's structure and ground state.", "In a crystal of molecules, the gap in r²SCAN+rVV10 was typically 35 to 45% narrower than by G₀W₀ in our tests."], "caution": "Some of these results are doubtful; see the notes after them.", "values": {"filled_shells": {"C 2p": {"electrons_per_atom": 2.8, "centre_eV": -4.04, "lower_mark_eV": -7.8, "upper_mark_eV": -1.8}, "H 1s": {"electrons_per_atom": 0.7, "centre_eV": -4.73, "lower_mark_eV": -10.6, "upper_mark_eV": -2.0}, "O 2p": {"electrons_per_atom": 4.7, "centre_eV": -3.06, "lower_mark_eV": -7.3, "upper_mark_eV": -0.2}, "N 2p": {"electrons_per_atom": 3.8, "centre_eV": -4.58, "lower_mark_eV": -9.3, "upper_mark_eV": -0.1}}, "shares_within_0.3_eV_of_the_valence_band_top_percent": {"O 2p": 52, "N 2p": 25, "C 2p": 17, "H 1s": 3, "the rest": 3}, "shares_within_0.3_eV_of_the_conduction_band_bottom_percent": {"C 2p": 51, "O 2p": 28, "H 1s": 9, "N 2p": 5, "the rest": 8}, "shares_of_the_highest_filled_state_percent": {"O 2p": 50, "N 2p": 27, "C 2p": 18, "H 1s": 3, "the rest": 2}, "shares_of_the_lowest_empty_state_percent": {"C 2p": 49, "O 2p": 26, "H 1s": 10, "N 2p": 5, "the rest": 9}}, "structure": {"cell": {"a": 5.818, "b": 10.959, "c": 7.608, "beta": 85.69}, "sites": [["C", "2a", -0.0176, 0, 0.1345], ["C", "2a", 0.1501, 0.0152, 0.651], ["C", "2a", 0.2125, 0.7019, 0.9132], ["C", "2a", 0.231, 0.5632, 0.9188], ["C", "2a", 0.3086, 0.1945, 0.479], ["C", "2a", 0.3598, 0.0974, 0.6145], ["C", "2a", 0.4189, 0.7652, 0.9888], ["C", "2a", 0.4323, 0.7313, 0.1803], ["C", "2a", 0.4323, 0.5212, 0.4526], ["H", "2a", -0.0014, 0.5694, 0.3], ["H", "2a", 0.1084, 0.9695, 0.5301], ["H", "2a", 0.0528, 0.7309, 0.9861], ["H", "2a", 0.0917, 0.8521, 0.2431], ["H", "2a", 0.1576, 0.2483, 0.5239], ["H", "2a", 0.1833, 0.9454, 0.7486], ["H", "2a", 0.2017, 0.7313, 0.7765], ["H", "2a", 0.2754, 0.1495, 0.3554], ["H", "2a", 0.2529, 0.5327, 0.054], ["H", "2a", 0.2996, 0.124, 0.8923], ["H", "2a", 0.382, 0.5302, 0.8392], ["H", "2a", 0.2854, 0.5792, 0.4923], ["H", "2a", 0.4553, 0.2557, 0.4558], ["H", "2a", 0.397, 0.8642, 0.9828], ["H", "2a", 0.4217, 0.2403, 0.0877], ["H", "2a", 0.382, 0.4582, 0.3508], ["H", "2a", 0.5237, -0.0333, 0.4346], ["O", "2a", 0.0588, 0.3965, 0.7822], ["O", "2a", 0.1774, 0.0401, 0.0991], ["O", "2a", 0.287, 0.7707, 0.2963], ["N", "2a", 0.4009, 0.1538, 0.7858]], "relaxed_in": "r²SCAN+rVV10", "starting_structure": "a measured one from the Crystallography Open Database"}, "ground_state": {"method": "r²SCAN+rVV10", "program": "our DFT code", "energy_above_hull_meV_per_atom": 79, "magnetic_order": "none"}, "notes_on_the_results": {"notes": ["What a shell has below the lowest energy that is counted, as in the 2s bands of N, O and F, is left out, so its count can be short. That limit may run through a band here, so the marks and centres of H 1s may depend on it.", "The remaining notes are on the crystal's structure and ground state.", "Its volume ends 8% smaller than in the measured structure from which it began. The calculation leaves out thermal and zero-point expansion."]}, "run_times": {"this_property": ["Our DFT code, r²SCAN+rVV10 single point with density of states (60 atoms, 60 k-points, 400-point k-mesh for the density of states): 2.7 min on 16 vCPUs (Intel Xeon)."]}}